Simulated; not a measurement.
{"formula": "V2RuPt2", "space_group": "C2/m", "property": "magnetic ground state among collinear orders", "method": {"name": "r²SCAN", "program": "dft", "known_error": "On metals of V to Ni other than oxides and halides in our tests, it told rightly whether a magnet has a net moment or is an antiferromagnet in 82 of 96, made strong magnets' net moments 14% too large on average, and gave moments to 13 of 22 that have no magnetic order. Its competing phases and elements may have used any of our builds. Put on one zero, their energies agreed within 0.13 meV per atom in nine of ten, but about one magnetic run in fifty ended in another state."}, "notes": ["The moments are spins alone, and a site's is that within a sphere whose radius is about 0.4 of its atom's shortest bond.", "The values with spin–orbit coupling rest on a further run, with no atom moved and the spins started along c. All the others leave it out.", "Plain r²SCAN's moments in the antiferromagnetic metals that we tested were about right where the measured ones are large, but 1 to 2 μB too high where those are about 2 μB or less. Plain r²SCAN also gives moments, small or large, to many metals that have no magnetic order."], "caution": "Some of these results are doubtful; see the notes after them.", "values": {"magnetic_order": "antiferromagnetic", "kind_of_order_is_decided_in_this_method": true, "net_moment_μB_per_formula_unit": 0.0, "site_moments_μB": {"V": [1.12, -1.12], "Ru": [0.45, -0.45]}, "with_spin_orbit": {"sizes_of_spin_moments_μB": {"V": 1.09, "Ru": 0.43}}, "without_it_on_the_same_k_points": {"sizes_of_spin_moments_μB": {"V": 1.11, "Ru": 0.44}}, "list_of_orders": [{"order": "the ground state's order (spins opposed in all of the Ru–V pairs at 2.63 Å, all of the V–V pairs at 2.75 Å, all of the Ru–V pairs at 2.79 Å, none of the V–V pairs at 2.83 Å and none at 3.60 Å)", "energy_meV_per_magnetic_atom": -10.8}, {"order": "parallel spins", "energy_meV_per_magnetic_atom": 0}, {"order": "spins opposed in all of the V–V pairs at 2.75 Å, none at 2.83 Å and all at 3.60 Å (0.9 μB on V and no moment on Ru)", "energy_meV_per_magnetic_atom": 8.7}]}, "structure": {"cell": {"a": 8.452, "b": 3.83, "c": 5.942, "beta": 132.59}, "sites": [["V", "4i", 0.4096, 0, 0.1986], ["Ru", "2a", 0, 0, 0], ["Pt", "4i", 0.202, 0, 0.612]], "relaxed_in": "r²SCAN", "starting_structure": "a calculated one from the Alexandria database"}, "ground_state": {"method": "r²SCAN", "program": "dft", "energy_above_hull_meV_per_atom": 95}, "notes_on_the_results": {"notes": ["By their coarse meshes of k-points, the list's energies can be several meV off.", "Spins are opposed in all of the V–V pairs at 2.79 Å and in none at 2.81 Å. The spins form (001) layers 1.7 to 2.6 Å apart, two up and two down.", "This is the lowest state found from 15 collinear starts. The list's distances and energies, per V, are from rougher runs with fewer k-points, on the structure relaxed from parallel spins. With the two compared states relaxed and with the full k-points, this state lies 13.8 meV per V below parallel spins. The list leaves out further states, from +9.6 up."]}}